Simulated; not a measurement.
{"formula": "La2MgNi4Ga3", "space_group": "P-4m2", "property": "Bader charges", "method": {"name": "r²SCAN, with Bader's analysis of the density", "program": "our DFT code", "known_error": "In our tests on over 100 crystals, our DFT code's and VASP's mean charges of an element differed by 0.01 e in the median, and by about 0.3 e at most, in perchlorates, where our DFT code's match a calculation with all the electrons."}, "notes": ["Sites are numbered by element in the order of the structure's list, and are given only where an element's atoms differ by 0.05 e or more.", "A Bader charge is not an oxidation state: in a salt it's usually smaller, and in an alloy it also counts how the atoms share the space.", "Our own script averages the atoms' charges, and gives any maximum of the density on a bond between two like atoms of a non-metal or metalloid to those atoms.", "Electrons between the atoms, as in an electride, count as an atom's unless the density has a maximum there."], "values": {"mean_charges_e": {"La": 1.47, "Mg": 1.45, "Ni": -0.87, "Ga": -0.31}, "charges_of_unlike_sites_e": {"Ni1": -0.52, "Ni2": -0.53, "Ni3": -1.21, "Ga1": -0.54, "Ga2": -0.19}, "mean_basin_volumes_Å3": {"La": 21.8, "Mg": 6.6, "Ni": 18.5, "Ga": 18.0}}, "structure": {"cell": {"a": 4.2, "c": 10.103}, "sites": [["La", "2g", 0, 0.5, 0.2627], ["Mg", "1a", 0, 0, 0], ["Ni", "1c", 0.5, 0.5, 0.5], ["Ni", "1d", 0, 0, 0.5], ["Ni", "2g", 0, 0.5, 0.8565], ["Ga", "1b", 0.5, 0.5, 0], ["Ga", "2g", 0, 0.5, 0.6139]], "relaxed_in": "r²SCAN", "starting_structure": "a calculated one from the Alexandria database"}, "ground_state": {"method": "r²SCAN", "program": "our DFT code", "energy_above_hull_meV_per_atom": 52, "magnetic_order": "none"}, "run_times": {"this_property": ["Our DFT code, r²SCAN single point with Bader charges (10 atoms, 486 k-points): 86 s on 4 vCPUs (Intel Xeon)."]}}